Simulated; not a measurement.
{"formula": "CeTh3O8", "space_group": "Pm-3m", "property": "refractive index and optical absorption", "method": {"name": "r²SCAN by independent particles, moved to HSE06's gap, without excitons, local fields, phonons or spin–orbit coupling", "program": "our DFT code", "known_error": "In our tests on 54 crystals with direct gaps over 1.2 eV, it missed the refractive index measured below the gap by 3% on average, while Abbe numbers were about a quarter too high, and absorption near the edge was often only half the measured."}, "notes": ["r²SCAN misplaces the f levels of Ce, so the transitions from or to them are unreliable.", "The onsets share the error of HSE06's gap. In our three tests on gaps that end in an empty f level, HSE06 without spin–orbit coupling lay 0 to 1.1 eV above the measured optical gap.", "The remaining notes are on the crystal's structure and ground state.", "The gap in r²SCAN is typically 20 to 30% too narrow, by our tests.", "With spin–orbit coupling a gap in r²SCAN is usually too narrow, so it needn't be nearer the real one than the gap without."], "caution": "Some of these results are doubtful; see the notes after them.", "values": {"refractive_index_at_long_wavelengths": 2.14, "electronic_permittivity": 4.57, "refractive_index_at_589_nm": 2.21, "abbe_number": 21, "onset_of_direct_absorption_at_1_per_μm_eV": 3.6, "onset_above_band_gap_eV": 0.14, "onset_of_direct_absorption_at_10_per_μm_eV": 3.73, "direct_absorption_at_589_nm_per_μm": 0, "efficiency_of_an_ideal_solar_cell_0.5_μm_thick_by_direct_absorption_percent": 0.9}, "structure": {"cell": {"a": 5.563}, "sites": [["Ce", "1a", 0, 0, 0], ["Th", "3c", 0, 0.5, 0.5], ["O", "8g", 0.2479, 0.2479, 0.2479]], "relaxed_in": "r²SCAN", "starting_structure": "a calculated one from the Alexandria database"}, "ground_state": {"method": "r²SCAN", "program": "our DFT code", "energy_above_hull_meV_per_atom": 7, "magnetic_order": "none"}, "repeats": [{"of": "an absorption spectrum", "report": ["Optical spectrum by independent particles, in VASP with r²SCAN, on the structure that r²SCAN relaxed in our DFT code, without excitons, local fields, phonons or spin–orbit coupling. It takes from our DFT code what the highest bands add to ε₁. VASP's own direct gap at our DFT code's k-point is 2.16 eV, against 2.19 in our DFT code. VASP's spectrum is moved to the first run's gaps in HSE06, which weren't repeated here.", "It gives: Kane energy of the transition across the least direct gap, 0.02 eV; photon energy at which absorption reaches 1 per μm, 3.60 eV; height of the onset of absorption above the band gap, 0.14 eV; absorption coefficient at 589 nm, 0.00 per μm; spread of the onset of absorption between polarisations, 0.00 eV; refractive index at 589 nm, 2.21; birefringence at 589 nm, 0.000; electronic permittivity by independent particles, 4.58; Abbe number, 20.9; long-wave birefringence by independent particles, 0.000; limiting solar efficiency of a film 500 nm thick, 0.9%."]}], "notes_on_the_results": {"notes": ["Every transition is moved up by 1.34 eV, which makes the least direct gap 3.53 eV, as in HSE06. The band gap in HSE06 is 3.46 eV, and without phonons nothing is absorbed between the two.", "The transition across r²SCAN's least direct gap, at M, is weak: its Kane energy 2|p|²/m is 0.02 eV, as a mean over polarisations. Several states lie at each end, and the Kane energy is summed over those at one end. No transition at that point up to 3.0 eV higher has a mean Kane energy of 1 eV.", "Up to 11 eV, the mean ε₂, smoothed by 0.1 eV, has peaks of 3.3 at 4.0 eV, 1.4 at 5.8 eV and 5.9 at 9.3 eV.", "Spin–orbit coupling, which is left out, narrows the least direct gap by 0.18 eV, and may move the onsets by as much."]}, "run_times": {"this_property": ["Our DFT code, HSE06 single point with band energies (12 atoms, 54 k-points, bands at 2 k-points): 53 s on 16 vCPUs (Intel Xeon).", "Our DFT code, r²SCAN single point with independent-particle optics (12 atoms, 5×5×5 k-mesh, 134 bands, k·p interpolation between the k-points): 40 s on 4 vCPUs (Intel Xeon).", "Our DFT code, r²SCAN single point with independent-particle optics (12 atoms, 5×5×5 k-mesh, 1 k-point for the optics, 66 empty bands): 13 s on 4 vCPUs (Intel Xeon).", "Together these used 18 vCPU-minutes."]}}